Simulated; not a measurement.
{"property": "adsorption energy", "adsorbate": "N2", "adsorbate_name": "nitrogen", "adsorbate_formula": "N2", "surface": "Ru(0001), with a full layer of H in fcc hollows", "series": ["Adsorption of light diatomic gases on Ru(0001), with a full layer of H in fcc hollows, changing the molecule", "Adsorption of N2 on Ru(0001), changing how the surface is ended"], "definition": "The energy of the slab with one adsorbate, less those of the relaxed clean slab and the free adsorbate, so that a negative one means binding. It has no zero-point, thermal or spin–orbit term.", "method": "Plane-wave PAW DFT, with a dipole correction and Gaussian smearing of 0.2 eV, extrapolated to none. r²SCAN+rVV10 relaxed the slabs at a cutoff of 570 eV with a shifted 2×2 mesh, and their energies are single points with a shifted 3×3 mesh. rev-vdW-DF2 and vdW-DF2 each relaxed the lowest structure and its references again, with no search of its own (so a looser form may be lower in it) and with the slab scaled to its own lattice, at 510 eV (570 for vdW-DF2). The free adsorbate is in a box, at Γ with 0.01 eV of smearing. The DFT code's cutoffs are the middle of a smooth edge, and its single points have its search for lower electronic states. The slab's runs have no spin.", "slab": "The slab was cut from the bulk crystal, with 4 atomic layers. The lowest 2 are held at the bulk's places. Its cell has 64 Ru and 16 H, and one adsorbate on one side, which is 0.99 per nm².", "search": "The learned potential PET-MAD with D3 and another learned potential proposed poses from 208 starts and 24 further moves. DFT took a few steps in 9 trials, and went on to relax 3. The search was for the whole molecule, and didn't look for its reactions, whose products may lie much lower. Starts were put in contact, so a barrier may lie between the gas and a structure here.", "known_errors": "This sort of face wasn't checked against measurements. On others r²SCAN+rVV10 mostly bound small adsorbates too strongly, with mean errors of 23% for atoms, radicals and CO on bare metals, 31% for other molecules there and 41% on bare conducting compounds. Against the RPA on its own structures, on Cu, Ru, Mo and TiN, r²SCAN+rVV10 bound molecules more strongly by 0.42 eV on average (44%, in 38 cases), and atoms and radicals by 0.45 eV (12%, in 17). rev-vdW-DF2 did so by 21% and 13%. In 70 random cases, two searches that were at least as thorough as this one differed by over 0.05 eV in five (by up to 1.2 eV, or about 50%), and in a sixth only one of them found a minimum with the molecule whole. So a lower structure is missed in a few per cent or more. In 25 cases, 1.3 to 2 times the area moved the energy by 0.02 eV on average (1%), and 0.19 at most. On ten metallic faces two more held layers moved CO's and O's energies by 0.06 eV on average (2%), and by 0.13 at most.", "adsorption_energy_eV": {"r²SCAN+rVV10": -0.11, "rev-vdW-DF2": -0.09, "vdW-DF2": -0.1}, "agreement": "The 3 functionals agree on the sign. They span 0.02 eV, or 18% of r²SCAN+rVV10's value.", "in_r²SCAN+rVV10": {"geometry": {"about": "A bond here is a distance within 0.4 Å of the sum of two covalent radii, or 0.3 Å with H.", "binding": "No atom of it is within bonding distance of the surface, and it has no ordinary hydrogen bond.", "pair_that_comes_nearest_to_a_bond_ang": {"adsorbate N to surface Ru": 3.88}, "height_of_its_lowest_N_over_the_outermost_Ru_ang": 3.86, "its_most_changed_bonds_free_and_adsorbed_ang": {"N–N": [[1.092, 1.093]]}, "largest_move_in_the_slab_but_for_H_ang": {"Ru": 0.0}, "shortest_distance_to_its_periodic_images_ang": 9.81}, "parts_of_the_energy_eV": {"straining_the_slab": 0.0, "straining_the_adsorbate": 0.0, "joining_the_two_in_those_shapes": -0.11}, "rVV10's_term_within_the_whole_eV": -0.09, "bader_charges_e": {"net_on_the_adsorbate's_atoms": -0.01}, "dipole_of_the_free_adsorbate_debye": 0.0, "work_function_clean_and_covered_eV": [5.08, 5.06], "d_band_centre_of_the_clean_site_from_the_fermi_level_eV": {"Ru": -1.82}, "vibrations": {"about": "Harmonic and unscaled. The slab is fixed. Modes against the surface are rough, and those under 100 cm⁻¹ aren't listed.", "free_per_cm": [2430], "adsorbed_per_cm": [2423], "change_of_zero_point_energy_on_adsorption_eV": 0.01}, "structure": {"about": "In Å, from the slab's nearest atom, with z along the outward normal.", "cell_ang": [[10.788, 0.0, 0.0], [-5.394, 9.343, 0.0], [0.0, 0.0, 24.0]], "adsorbate": ["N 0.31 -1.34 2.83", "N 1.30 -0.88 2.89"], "nearest_atoms_of_the_slab": ["H 0.00 0.00 0.00", "H 1.35 -2.34 0.00", "H 2.70 0.00 0.00", "H -1.35 -2.34 0.00", "Ru 0.00 -1.56 -1.03", "Ru 2.70 -1.56 -1.03", "H 4.05 -2.34 0.01", "Ru 1.35 0.78 -1.03", "H 1.35 2.33 0.01", "H -2.69 0.00 0.01"]}}, "as_the_other_functionals_relaxed_it": {"rev-vdW-DF2": {"lattice_longer_by_percent": 0.5, "distance_from_its_N_to_Ru_ang": 4.03}, "vdW-DF2": {"lattice_longer_by_percent": 3.6, "distance_from_its_N_to_Ru_ang": 4.01}}, "orbital_levels_from_the_vacuum_eV": {"about": "An empty level within 1.2 eV of the vacuum is left out.", "r²SCAN+rVV10": {"free_adsorbate": {"highest_filled": -10.7, "lowest_empty": -1.54}}}, "runs_below": "They are those on the slab with its adsorbate, and any that ran out of memory. The references' had like inputs, and are left out with their warnings. The first steps were stopped after six on purpose, which the DFT code can call a failure.", "run_times": ["relaxations with a learned potential, and not DFT (82 atoms): 11 s on one shared H100.", "search for poses with the learned potential PET-MAD-S 1.6.0 and D3 (82 atoms): 664 s on 16 vCPUs (AMD EPYC).", "r²SCAN+rVV10 first steps from several poses in the DFT code, 3 runs (82 atoms): 233 to 1,202 s each on 8 vCPUs (AMD EPYC, Intel Xeon).", "r²SCAN+rVV10 relaxation (82 atoms): 741 s on 8 vCPUs (Intel Xeon).", "r²SCAN+rVV10 forces at displaced structures, for vibrations, in the DFT code, 2 runs (82 atoms): 622 to 2,880 s each on 8 vCPUs (AMD EPYC, Intel Xeon).", "r²SCAN+rVV10 single point, 3 runs (82 atoms): 292 to 1,253 s each on 8 vCPUs (AMD EPYC, Intel Xeon).", "rev-vdW-DF2 relaxation (82 atoms): 155 s on 8 vCPUs (Intel Xeon).", "rev-vdW-DF2 single point (82 atoms): 268 s on 8 vCPUs (Intel Xeon).", "vdW-DF2 relaxation (82 atoms): 813 s on 8 vCPUs (Intel Xeon).", "vdW-DF2 single point (82 atoms): 296 s on 8 vCPUs (Intel Xeon)."]}